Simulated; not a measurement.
{"formula": "SrAl4S7", "space_group": "Pmn2_1", "property": "relaxed structure and formation energy", "method": {"name": "r²SCAN", "program": "dft", "known_error": "On compounds other than oxides and halides in our tests, it missed measured formation enthalpies by 0.06 eV per atom and volumes by 1.6% on average. Its competing phases and elements may have used any of our builds. Put on one zero, their energies agreed within 0.13 meV per atom in nine of ten, but about one magnetic run in fifty ended in another state."}, "notes": ["A learned potential took the relaxation's first steps, and DFT finished it. No distortion of lower symmetry was looked for, except any that an order of spins or orbitals brings, so the crystal may be unstable against one.", "The hull is built from a list of measured and predicted phases of these elements, in the same method. Most of those were relaxed by a learned potential and then loosely by DFT, which in a few left the potential's cell as it was.", "A label such as Al1 counts that element's sites, in the structure's order.", "The formation energy is relative to fcc Sr (ferromagnetic in r²SCAN, unlike the real metal; the moments lower that metal by about 8 meV per Sr atom), fcc Al and orthorhombic S₈.", "Our list of phases has no other structure of this formula, so none was compared.", "The gap in r²SCAN is typically 20 to 30% too narrow, by our tests."], "values": {"formation_energy_eV_per_atom": -1.469, "energy_above_hull_meV_per_atom": 42, "cohesive_energy_eV_per_atom": 4.54, "band_gap_eV": 3.83, "gap_is_direct": false, "least_direct_gap_eV": 3.87, "density_g_per_cm3": 2.51, "volume_Å3_per_atom": 23.15, "magnetic_order": "none", "dimensions_of_bonding": 3, "is_polar": true, "nearest_neighbours_Å": {"Al–S": 2.22, "Sr–S": 3.1}, "neighbours": {"Sr": "8 S (5 at 3.10 to 3.30 and 3 at 3.71 to 3.81 Å) and 2 Al at 3.83 Å [4 more S at 4.08 to 4.15 Å]", "Al1 and Al2": "4 S at 2.22 to 2.30 Å [AlS₄ tetrahedron, angles 103 to 127°]", "S1": "2 Al at 2.24 Å (107° apart) and 2 Sr at 3.10 and 3.71 Å", "S2 and S3": "2 Al at 2.22 to 2.24 Å (108 to 110° apart) and 1 Sr at 3.11 to 3.30 Å", "S4": "3 Al at 2.30 Å and 1 Sr at 3.81 Å"}, "shortest_distances_of_other_pairs_Å": {"Al–Al": 3.59}, "lowest_mixture_of_other_formulas": [{"formula": "SrAl2S4", "space_group": "Fddd", "share_of_atoms": 0.583, "formation_energy_eV_per_atom": -1.702, "structure_is_from": "the Materials Project"}, {"formula": "Al2S3", "space_group": "I4_1/amd", "share_of_atoms": 0.417, "formation_energy_eV_per_atom": -1.244, "structure_is_from": "the Materials Project"}], "energy_above_that_mixture_meV_per_atom": 42}, "structure": {"cell": {"a": 14.989, "b": 6.253, "c": 5.93}, "sites": [["Sr", "2a", 0, 0.1087, 0], ["Al", "4b", 0.1196, 0.662, 0.3215], ["Al", "4b", 0.248, 0.1774, 0.3348], ["S", "2a", 0, 0.8427, 0.4415], ["S", "4b", 0.1164, 0.3177, 0.4188], ["S", "4b", 0.1196, 0.7047, 0.9458], ["S", "4b", 0.248, 0.826, 0.4465]], "relaxed_in": "r²SCAN", "before_relaxation": {"source": "a calculated one from the Alexandria database", "space_group": "Pmn2_1", "cell": {"a": 15.136, "b": 6.311, "c": 6.023}, "sites": [["Sr", "2a", 0, 0.1055, 0], ["Al", "4b", 0.1202, 0.6595, 0.2899], ["Al", "4b", 0.2488, 0.1736, 0.3041], ["S", "2a", 0, 0.8322, 0.4164], ["S", "4b", 0.1175, 0.3155, 0.3849], ["S", "4b", 0.1192, 0.7131, 0.919], ["S", "4b", 0.2468, 0.8243, 0.4184]]}}, "notes_on_the_results": {"notes": ["Through its 8 S, Sr shares edges with 6 Al, and corners with 2 Sr and 6 Al. Through its 4 S, Al1 shares an edge with 1 Sr, and corners with 3 Sr and 5 Al (Al–S–Al 107 to 110°). Through its 4 S, Al2 shares edges with 2 Sr, and corners with 6 Al (Al–S–Al 107 to 110°).", "No moments survive from a start with parallel spins.", "The band gap is indirect, from the zone-boundary point k = (0.5, 0, 0.5) to Γ. The least direct gap lies at Γ. Here k is in the reciprocal axes of the conventional cell."]}, "run_times": {"relaxation_and_ground_state": ["The learned potential PET-MAD, first guess at the structure, which DFT may not use (24 atoms): 15 s on 4 vCPUs (Intel Xeon).", "r²SCAN single point (24 atoms, 18 k-points, spin-polarised): 27 s on 4 vCPUs (AMD EPYC).", "r²SCAN single point (24 atoms, 80 k-points): 14 s on 16 vCPUs (AMD EPYC).", "r²SCAN relaxation (24 atoms, 18 k-points, 5 steps): 13 s on 16 vCPUs (AMD EPYC).", "r²SCAN single point with band energies, 2 runs (24 atoms, 18 k-points): 12 s (bands at 15 k-points) and 18 s (bands at 48 k-points) on 16 vCPUs (AMD EPYC).", "Together these used 18 vCPU-minutes."]}}